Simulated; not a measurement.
{"formula": "La4RhGa", "space_group": "C2/c", "property": "plasma frequency and Fermi velocity", "method": {"name": "r²SCAN", "program": "The DFT code and BoltzTraP2 26.3.1", "known_error": "In our tests on 28 metals, its plasma frequencies missed the measured ones by 13% in the median and were mostly too high, most of all in the magnets Fe and FeSn, at 1.7 and 2.6 times the measured."}, "notes": ["BoltzTraP2 interpolated the bands from 1294 irreducible k-points. The sums over the Fermi surface are at 300 K, without spin–orbit coupling. The plasma frequency is Drude's, unscreened. All electrons are taken to have one mean free path λ, which isn't calculated. Correlations that make electrons heavier are left out.", "These are the figures of the magnetic order that is given, and can change much with that order."], "caution": "The crystal's structure or ground state is in some doubt; see the notes after the results.", "values": {"plasma_frequency_eV": 2.07, "rms_fermi_velocity_1e5_m_per_s": 2.49, "resistivity_times_mean_free_path_1e-16_ohm_m2": 30.7, "lowest_plasma_frequency_eV": 1.76, "highest_plasma_frequency_eV": 2.42, "resistivity_times_mean_free_path_along_best_axis_1e-16_ohm_m2": 23.4, "resistivity_times_mean_free_path_along_worst_axis_1e-16_ohm_m2": 39.1, "spin_polarisation_of_current_percent": 9}, "structure": {"cell": {"a": 9.029, "b": 14.28, "c": 6.314, "beta": 119.27}, "sites": [["La", "8f", 0.1211, 0.1892, 0.0823], ["La", "8f", 0.2178, 0.4327, 0.3252], ["Rh", "4e", 0, 0.0059, 0.25], ["Ga", "4e", 0, 0.6225, 0.25]], "relaxed_in": "r²SCAN", "starting_structure": "a calculated one from the Alexandria database"}, "ground_state": {"method": "r²SCAN", "program": "dft", "energy_above_hull_meV_per_atom": 47, "magnetic_order": "ferromagnetic", "kind_of_order_is_decided_in_this_method": false}, "notes_on_the_results": {"notes": ["The plasma frequency is 2.42 eV at 7° from c, 1.98 at 7° from the normal to the bc plane and 1.76 along b, with a root mean square of 2.07.", "The resistivity times λ is 23.4 × 10⁻¹⁶ Ω m² at 9° from c, 34.1 at 9° from the normal to the bc plane and 39.1 along b, with a harmonic mean of 30.7.", "The mean plasma frequency is 1.53 eV for the majority spin and 1.40 eV for the minority spin, which add in squares. In these sums the two spins have 0.36 and 0.42 states per eV and atom, with root-mean-square velocities of 2.70 and 2.29 × 10⁵ m/s. With one relaxation time, the current's spin polarisation is 9%, in favour of the majority spin.", "The remaining notes are on the crystal's structure and ground state.", "The magnetic order is undecided, since the lowest states are too close to rank with confidence. DFT often gives a metal weak moments that the real one lacks, so this one's may not be real."]}, "run_times": {"this_property": ["r²SCAN single point with band energies, 8 runs (12 atoms, 288 k-points, spin-polarised): from 95 s (bands at 74 k-points) to 3.0 min (bands at 647 k-points) on 16 vCPUs (AMD EPYC), summing to 18 min.", "BoltzTraP2, band interpolation and Boltzmann transport, 4 runs (12 atoms): from 4 s (18 bands, 74 irreducible k-points) to 9 s (19 bands, 1,294 irreducible k-points) on 4 vCPUs (AMD EPYC), summing to 22 s.", "Together these used 4.7 vCPU-hours."]}}